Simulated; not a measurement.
{"formula": "Sr2CaTeO6", "space_group": "P2_1/c", "property": "Seebeck coefficient against doping and temperature", "of": {"carriers": "electrons"}, "method": {"name": "Boltzmann equation at a constant relaxation time, on HSE06's bands with spin–orbit coupling, as our own script fitted them to its levels and r²SCAN's", "program": "The DFT code and BoltzTraP2 26.3.1", "known_error": "In our only tests with gaps over 1 eV in r²SCAN, on three oxides and TiCoSb, whose gaps reach 2.2 eV, it fell short of all 14 measured coefficients, typically by a third. Our checks add no k-points between the lines that a note describes, so a value can occasionally be off by several times what they show, above all where many bands cross near an edge, as in a supercell."}, "notes": ["Each mass is that of one parabolic band with as many electrons and the same conductivity or Seebeck coefficient.", "The values without an axis are for grains of all orientations side by side. In so low a symmetry the axes are the conductivity's principal ones, which are found anew at each doping and temperature.", "While one sign of carrier conducts, the coefficient depends on how the relaxation time changes with energy, and not on its length. The second set of values has scattering in proportion to the density of states, which in doped crystals missed measurements by more, nearly always falling short, and sometimes had the wrong sign.", "Doping only moves the Fermi level in the static crystal's bands, which is crude at 10²¹ per cm³. Phonon drag and polarons are left out, and whether the crystal can be so doped or so heated isn't calculated.", "The remaining notes are on the crystal's structure and ground state.", "The gap in r²SCAN is typically 20 to 30% too narrow, by our tests."], "caution": "Some of these results are doubtful; see the notes after them.", "structure": {"cell": {"a": 5.795, "b": 5.858, "c": 10.037, "beta": 125.04}, "sites": [["Sr", "4e", 0.258, 0.0362, 0.7499], ["Ca", "2a", 0, 0, 0], ["Te", "2d", 0.5, 0, 0.5], ["O", "4e", 0.1958, 0.0226, 0.2723], ["O", "4e", 0.273, 0.6927, 0.0379], ["O", "4e", 0.3551, 0.2342, 0.0435]], "relaxed_in": "r²SCAN", "starting_structure": "a measured one from the Crystallography Open Database"}, "values": {"net_doping_per_cm3": [1e+18, 1e+19, 1e+20, 1e+21], "seebeck_coefficient_microvolt_per_K": {"300 K": [-400, -210, -67, null], "600 K": [-491, -296, -124, null], "900 K": [-549, -352, -171, -80]}, "seebeck_coefficient_with_scattering_by_density_of_states_microvolt_per_K": {"300 K": [-353, -167, -39, null], "600 K": [-440, -245, -79, null], "900 K": [-490, -293, -112, 28]}, "seebeck_coefficient_by_axis_microvolt_per_K": {"best conducting": {"300 K": [-400, -210, -68, null], "600 K": [-492, -297, -124, null], "900 K": [-550, -354, -173, -82]}, "second": {"300 K": [-400, -210, -67, null], "600 K": [-491, -296, -123, null], "900 K": [-548, -352, -171, -80]}, "third": {"300 K": [-400, -210, -67, null], "600 K": [-491, -295, -123, null], "900 K": [-548, -351, -170, -79]}}, "conductivity_over_relaxation_time_1e18_per_ohm_m_s": {"300 K": [0.056, 0.56, 5.1, null], "600 K": [0.053, 0.53, 4.9, null], "900 K": [0.049, 0.49, 4.6, 29]}, "conductivity_over_relaxation_time_by_axis_1e18_per_ohm_m_s": {"best conducting": {"300 K": [0.059, 0.59, 5.4, null], "600 K": [0.056, 0.56, 5.2, null], "900 K": [0.052, 0.52, 4.9, 32]}, "second": {"300 K": [0.055, 0.55, 5.1, null], "600 K": [0.052, 0.52, 4.8, null], "900 K": [0.048, 0.48, 4.5, 28]}, "third": {"300 K": [0.054, 0.54, 4.9, null], "600 K": [0.051, 0.51, 4.7, null], "900 K": [0.047, 0.47, 4.4, 27]}}, "fermi_level_above_the_conduction_band_bottom_eV": {"300 K": [-0.05, 0.02, 0.15, null], "600 K": [-0.17, -0.04, 0.13, null], "900 K": [-0.3, -0.12, 0.1, 0.47]}, "conductivity_mass_in_electron_masses": {"300 K": [0.5, 0.51, 0.55, null], "600 K": [0.53, 0.53, 0.57, null], "900 K": [0.57, 0.57, 0.61, 0.98]}, "seebeck_mass_in_electron_masses": {"300 K": [0.48, 0.49, 0.5, null], "600 K": [0.49, 0.49, 0.5, null], "900 K": [0.51, 0.51, 0.53, 0.93]}, "highest_power_factor_over_relaxation_time_1e10_W_per_m_K2_s": {"300 K": 2.8, "600 K": 9.2, "900 K": 19}, "doping_at_that_power_factor_per_cm3": {"300 K": 3e+19, "600 K": 9e+20, "900 K": 1e+21}, "seebeck_coefficient_at_that_power_factor_microvolt_per_K": {"300 K": -138, "600 K": -56, "900 K": -80}, "with_a_coefficient_of_at_least_100_microvolt_per_K": {"highest_power_factor_over_relaxation_time_1e10_W_per_m_K2_s": {"600 K": 7.6, "900 K": 15}, "doping_at_that_power_factor_per_cm3": {"600 K": 8e+19, "900 K": 4e+20}, "seebeck_coefficient_at_that_power_factor_microvolt_per_K": {"600 K": -136, "900 K": -101}}, "gap_of_these_bands_eV": 5.39}, "ground_state": {"method": "r²SCAN", "program": "dft", "energy_above_hull_meV_per_atom": 0, "magnetic_order": "none"}, "notes_on_the_results": {"notes": ["The bands are r²SCAN's, corrected by a fit to HSE06's own levels at 38 k-points. Near the edges the fit misses a point that is left out of it by about 3 meV, on average.", "The bands have a gap of 5.39 eV, against a gap of 4.33 eV in r²SCAN with spin–orbit coupling.", "Within 0.3 eV of their bottom, the conduction bands have minima at Γ (one valley).", "The sums count the calculated bands' states within 1.2 eV of the band edges, with BoltzTraP2's limit on the Fermi function's argument (fd._FD_XMAX) set to 60. For the second set, our script finds the mean squared velocity at each energy in bins of 0.005 meV, on up to eight randomly shifted k-meshes.", "BoltzTraP2 interpolated the bands from 674 k-points that symmetry leaves distinct, and misses further points near the edges by about 1 meV. The crystal's lattice planes lie up to 8.2 Å apart, so each k-point near a band edge was put on a line of 12 across the zone, at right angles to those planes. As a check, the sums were repeated with lines of half as many, and with a Fourier series that is smoother from one line to the next, each time with other random shifts. That changes the given tables of Seebeck coefficients and conductivities by 2% or less, with a coefficient's size taken as at least 86 μV/K and at most 500.", "A null Seebeck coefficient at one doping is where the Fermi level would lie over 0.5 eV beyond the gap, which wasn't calculated.", "The highest power factor is sought among the dopings of 10¹⁷ to 10²¹ per cm³ that give the coefficient the carriers' own sign, and leave the Fermi level within 0.5 eV of the gap. At 600 and 900 K it is still rising at one of those limits. At 600 and 900 K its coefficient is under 100 μV/K in size, so the carriers' own conduction of heat would leave a poor thermoelectric."]}, "run_times": {"this_property": ["r²SCAN+SOC single point with band energies, 11 runs (20 atoms, 36 k-points): from 18 s (bands at 8 k-points) to 4.4 min (bands at 91 k-points) on 16 vCPUs, summing to 15 min.", "Gaussian-process model of a hybrid's correction to the bands, 3 runs: 2 to 3 s each on 4 vCPUs (AMD EPYC), summing to 7 s.", "HSE06+SOC single point with band energies, 3 runs (20 atoms, 18 k-points, light settings): from 89 s to 2.0 min (both of those: bands at 9 k-points) on 32 vCPUs (AMD EPYC), summing to 5.4 min.", "BoltzTraP2, band interpolation and Boltzmann transport, 3 runs (20 atoms, 18 bands): from 51 s to 54 s (both of those: 674 irreducible k-points) on 4 vCPUs (Intel Xeon), summing to 2.6 min.", "BoltzTraP2, band interpolation and search for valleys (20 atoms, 18 bands, 224 irreducible k-points): 5 s on 4 vCPUs (Intel Xeon).", "Together these used 7.1 vCPU-hours."]}}